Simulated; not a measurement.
{"formula": "MgZn3Se4", "space_group": "I-42m", "property": "vacancy", "of": {"defect": "Zn vacancy", "site": ["Zn", "2b", 0, 0, 0.5], "charge": 0}, "method": {"name": "r²SCAN supercell, relaxed in a fixed cell", "program": "dft", "known_error": "In 25 pure metals the vacancy's energy was 0.3 eV from the measured one on average and up to 1.1 eV off, and five vacancies other than O's in compounds with a gap were 0.2 to 1.1 eV too low; no alloy or metallic compound was checked, and of magnetic compounds only two oxides, whose O vacancies were 0.3 and 0.9 eV too high."}, "notes": ["It is in a supercell of 64 atoms that repeats every 11.5 Å.", "In the compound the chemical potential of Zn is at most its element's, and wherever it is lower, the vacancy costs less by as much.", "A hybrid might put the form with bonded anions lowest, since a functional without exact exchange favours holes that are spread out. HSE with 34.5% exact exchange and spin–orbit coupling puts the Te–Te pair of CdTe's Cd vacancy 0.52 eV under the tetrahedral form (Kavanagh et al., arXiv:2103.00984).", "Only the neutral defect was calculated, though in a crystal with a gap a charged one may cost less.", "An element's sites are numbered in the order in which the structure lists them.", "The remaining notes are on the crystal's structure and ground state.", "The gap in r²SCAN is typically 20 to 30% too narrow, by our tests."], "structure": {"cell": {"a": 5.739, "c": 11.464}, "sites": [["Mg", "2a", 0, 0, 0], ["Zn", "2b", 0, 0, 0.5], ["Zn", "4d", 0, 0.5, 0.25], ["Se", "8i", 0.2422, 0.2422, 0.3718]], "relaxed_in": "r²SCAN", "starting_structure": "a calculated one from the Alexandria database"}, "values": {"formation_energy_with_its_atom_put_in_its_element_eV": 4.02, "the_same_with_no_atom_moved_eV": 4.12, "element_as": "hcp Zn (space group P6_3/mmc)", "change_of_net_moment_muB": 1.9}, "ground_state": {"method": "r²SCAN", "program": "dft", "energy_above_hull_meV_per_atom": 11, "magnetic_order": "none"}, "notes_on_the_results": {"notes": ["Of the sites that DFT relaxed, the cheapest is Zn1.", "Relaxing moves the nearest atoms: 4 Se by 0.09 Å inwards.", "The crystal's gap in r²SCAN is 2.18 eV, and the vacancy leaves 2.0 empty states about 0.2 eV above the valence band.", "A learned potential (PET-OMat) gave DFT its first guesses, and found no other low minimum by pushing the atoms around this vacancy. Four further starting structures for DFT had a new bond between two of the vacancy's anions. Those gave no clearly lower form. Also relaxed: Zn2 from its first guess, 0.02 eV higher (its largest move is Mg's 0.07 Å); Zn1 from a starting structure with bonded anions, 0.10 eV higher (its largest move is Se's 0.82 Å and its shortest new contact is Se–Se at 2.42 Å); Zn2 from a starting structure with bonded anions, 0.10 eV higher (its largest move is Se's 0.83 Å and its shortest new contact is Se–Se at 2.42 Å); Zn2 from a starting structure with bonded anions, 0.17 eV higher; Zn1 from a starting structure with bonded anions, 0.36 eV higher."]}, "run_times": {"this_property": ["The learned potential PET-OMat, relaxations of a supercell with a vacancy (63 atoms, 2 defect positions): 37 s on 16 vCPUs (AMD EPYC).", "r²SCAN relaxation in a fixed cell, 9 runs (9 k-points): from 40 s (64 atoms, 4 steps) to 1.9 min (63 atoms, 8 steps) on 16 vCPUs (AMD EPYC), summing to 11 min.", "r²SCAN single point, 20 runs (63 atoms): from 51 s to 2.3 min (both of those: 9 k-points, spin-polarised) on 16 vCPUs (AMD EPYC), summing to 25 min.", "r²SCAN single point, 4 runs: from 4 s (8 atoms, 128 k-points) to 4.2 min (63 atoms, 9 k-points, spin-polarised) on 4 vCPUs, summing to 5.9 min.", "Together these used 10 vCPU-hours.", "Its runs, timed or not, include those on the perfect crystal, but not any shared ones behind its element's energy."]}}